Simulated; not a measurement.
{"formula": "K5InBr6", "space_group": "C2/m", "property": "orbital make-up of the electronic states", "method": {"name": "r²SCAN+rVV10, with Löwdin's projections of the states", "program": "our DFT code", "known_error": "In our tests on 61 crystals, our DFT code and VASP agreed within 0.05 eV on a centre and 1 point on a share nine times in ten, but another choice of orbitals often changes a share by 10 to 60% of itself, and typically moves a centre by 0.1 eV, or by 0.3 for an early metal's d and 0.7 for a metal's p."}, "notes": ["Our DFT code projects the states on free atoms' orbitals, made orthogonal by Löwdin's method, and our own script averages over energy, so counts and shares are approximate.", "A shell's centre is the mean energy of the middle 80% of its filled states, over all its element's atoms, and its marks are the means around their 10% and 90% points. Its count includes its share of the bonds, so a formally empty shell has one too.", "Energies are from the valence-band top, and states are counted down to −17 eV. A shell may have gaps between its marks, so its centre is a mean and needn't be a level. Weight in a distant band can pull a mark far out, and the centre too.", "The shares of the highest filled and the lowest empty state are means over any states that are degenerate with them. Those within 0.3 eV can differ, since a flatter band nearby can outweigh that state.", "The rest of the states lies in shells that aren't named, such as most elements' outer s, or in no orbital, as between the atoms. At the lowest empty state it is so large that the named shells are a poor description. Most metals' empty p shells aren't projected on, so their neighbours' counts and shares take in part of that weight.", "These states are calculated without spin–orbit coupling, which would split Br 4p and In 5p.", "The remaining notes are on the crystal's structure and ground state.", "The gap of a halide in r²SCAN+rVV10 is typically 25 to 35% too narrow, by our tests."], "structure": {"cell": {"a": 8.022, "b": 13.887, "c": 8.015, "beta": 109.48}, "sites": [["K", "2a", 0, 0, 0], ["K", "4g", 0, 0.3352, 0], ["K", "4h", 0, 0.1672, 0.5], ["In", "2d", 0, 0.5, 0.5], ["Br", "4i", 0.2472, 0, 0.7504], ["Br", "8j", 0.2479, 0.168, 0.248]], "relaxed_in": "r²SCAN+rVV10", "starting_structure": "a calculated one from the Alexandria database"}, "values": {"filled_shells": {"K 3p": {"electrons_per_atom": 6.0, "centre_eV": -12.82, "lower_mark_eV": -13.0, "upper_mark_eV": -12.7}, "In 5s": {"electrons_per_atom": 1.9, "centre_eV": -2.19, "lower_mark_eV": -3.9, "upper_mark_eV": 0.0}, "In 5p": {"electrons_per_atom": 0.9, "centre_eV": null, "lower_mark_eV": null, "upper_mark_eV": -2.0}, "Br 4p": {"electrons_per_atom": 5.7, "centre_eV": -1.95, "lower_mark_eV": -2.5, "upper_mark_eV": -1.6}}, "shares_within_0.3_eV_of_the_valence_band_top_percent": {"Br 4p": 52, "In 5s": 44, "the rest": 4}, "shares_within_0.3_eV_of_the_conduction_band_bottom_percent": {"In 5p": 55, "Br 4p": 9, "In 5s": 1, "the rest": 36}, "shares_of_the_highest_filled_state_percent": {"Br 4p": 54, "In 5s": 42, "the rest": 3}, "shares_of_the_lowest_empty_state_percent": {"In 5p": 50, "Br 4p": 7, "the rest": 43}}, "ground_state": {"method": "r²SCAN+rVV10", "program": "our DFT code", "energy_above_hull_meV_per_atom": 13, "magnetic_order": "none"}, "notes_on_the_results": {"notes": ["Part of In 5p lies far down, among the s bands, which pull its lower mark down to −14.2 eV, and can pull its centre too, which comes out at −3.84 eV, so neither is given as a value.", "The highest energy at which K 3p holds most of the states is −12.63 eV, and the next band begins 8.65 eV above that."]}, "run_times": {"this_property": ["Our DFT code, r²SCAN+rVV10 single point with density of states (12 atoms, 4×4×4 k-mesh, 648-point k-mesh for the density of states): 78 s on 16 vCPUs (Intel Xeon)."]}}